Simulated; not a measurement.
{"formula": "CrN", "space_group": "Pmmn", "property": "relaxed structure and ground state", "method": {"name": "optB88-vdW", "program": "VASP 6.6.1", "in_general": "The crystal is relaxed with density functional theory in VASP, a plane-wave PAW code, using optB88-vdW, a nonlocal van der Waals functional, with spin. DFT starts from a learned potential's guess (PET-MAD or PET-OMat) where that lies near the starting structure, and from the starting structure too where the guess goes far. A few collinear magnetic orders are tried wherever a moment survives, and the relaxation keeps the starting symmetry unless such an order lowers it. All this is at 0 K, for perfectly ordered crystals, without zero-point energy, spin–orbit coupling or a Hubbard U. VASP gives the energies, forces and stresses, and our own optimiser moves the atoms and the cell, with the stress corrected for the finite cutoff.", "caveats": ["This functional's exchange is a GGA's, which makes a magnetic insulator's gap far too narrow, or closes it. In our test rev-vdW-DF2 gave NiCl₂ 1.0 eV, where HSE06 gave 4.2."]}, "notes": ["This functional's exchange is a GGA's, which makes a magnetic insulator's gap far too narrow, or closes it. In our test rev-vdW-DF2 gave NiCl₂ 1.0 eV, where HSE06 gave 4.2."], "structure": {"origin_choice": 2, "cell": {"a": 2.993, "b": 4.092, "c": 2.858}, "sites": [["Cr", "2a", 0.25, 0.25, 0.2067], ["N", "2b", 0.25, 0.75, 0.2838]], "relaxed_in": "optB88-vdW", "starting_structure": "a measured one from the Crystallography Open Database", "before_relaxation": {"space_group": "Fm-3m", "cell": {"a": 4.148}, "sites": [["Cr", "4a", 0, 0, 0], ["N", "4b", 0.5, 0.5, 0.5]]}}, "values": {"volume_Å3_per_atom": 8.75, "density_g_per_cm3": 6.26, "formation_energy_eV_per_atom": -0.677, "band_gap_eV": 0.0, "magnetic_order": "antiferromagnetic", "net_spin_moment_μB_per_formula_unit": 0.0, "largest_atomic_spin_moment_μB": 2.06}, "measured": ["Measured at an unlisted temperature, in space group Fm-3m: a = 4.148 Å (Nolze et al., Mineralogical Magazine, 2006; COD 9016422). The relaxed volume is 1.9% smaller. The relaxed crystal is less symmetric than the measured one: its cell's shape differs by strains of up to 2.7%, and its atoms are displaced by up to 0.12 Å. The measured crystal has half as many atoms in its primitive cell."], "notes_on_the_results": {"notes": ["Relaxed CrN: space group Pmmn, 4 atoms in the primitive cell, 8.75 Å³ per atom, 6.26 g/cm³", "The crystal began in space group Fm-3m with 2 atoms in the primitive cell, and lost some of that symmetry.", "Neighbours: Cr has 6 N (2 at 2.05, 2 at 2.06 and 2 at 2.09 Å) and 12 Cr at 2.80 to 3.04 Å [CrN₆ octahedron, angles 86 to 94°]. N has 6 Cr (2 at 2.05, 2 at 2.06 and 2 at 2.09 Å).", "Formation energy: −0.677 eV per atom, from antiferromagnetic bcc Cr (space group Im-3m) and N₂ molecules.", "Magnetism: antiferromagnetic, with no net moment. Spins are opposed in all of the Cr–Cr pairs at 2.80 Å and in all at 2.86 Å. The spins form (001) layers 1.2 to 1.7 Å apart, two up and two down. In the usual cubic axes of the undistorted crystal, they are (110) layers. The pairs that N bridges at over 140° are Cr–N–Cr at 4.09 Å (168°), all parallel; and Cr–N–Cr at 4.14 Å (179°), all opposed. The moments within atomic spheres, whose radii are about 0.4 of each atom's shortest bond and so grow with it, are Cr ±2.06 μB.", "This is the lowest state found from 19 collinear starts. On the structure relaxed from parallel spins, rougher runs with fewer k-points give the states these energies in meV per Cr, by the share of Cr–Cr pairs that are opposed: 2/3 at 2.93 Å and 1/3 at 4.14 Å, −224; 7/12 at 2.93 Å and half at 4.14 Å, −191; 2/3 at 2.93 Å and none at 4.14 Å, −191; this order (half at 2.93 Å and 2/3 at 4.14 Å), −184; half at 2.93 Å and all at 4.14 Å, −184; parallel, 0. With each relaxed and with the full k-points, this state lies 279 meV per Cr below parallel spins. The order that is lowest in the list ends 52 meV per Cr above this one. The list leaves out further states, from −111 up.", "Band gap (optB88-vdW): none, as the valence and conduction bands overlap, by at least 0.37 eV. The density of states at the Fermi level, averaged over about 0.1 eV, is 0.15 per eV per atom."]}, "run_times": {"this_calculation": ["VASP, optB88-vdW single point, 29 runs: from 12 s (2 atoms, 13×13×13 k-mesh, light settings) to 3.9 min (8 atoms, 2,000 k-points, spin-polarised) on 16 vCPUs, summing to 28 min.", "The learned potential PET-OMat, finite-difference Hessian to precondition DFT's relaxation, 8 runs: from 8 s (2 atoms) to 11 s (8 atoms) on 4 vCPUs (AMD EPYC), summing to 73 s.", "VASP, optB88-vdW relaxation, 8 runs (spin-polarised): from 75 s (2 atoms, 18×18×18 k-mesh, 3 steps) to 7.9 min (8 atoms, 270 k-points, 6 steps) on 16 vCPUs, summing to 34 min.", "VASP, optB88-vdW single point with band energies (8 atoms, 2,000 k-points, bands at 1,157 k-points, spin-polarised): 10 min on 16 vCPUs (AMD EPYC).", "Together these used 19 vCPU-hours."]}}